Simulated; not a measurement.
{"formula": "Ba3Fe2RhO9", "space_group": "P6_3mc", "property": "electric field gradients and quadrupole couplings", "method": {"name": "r²SCAN+U (U = 2.5 eV on Fe)", "program": "dft", "known_error": "In our tests on 74 crystals, none a known magnet or with a U, 83 quadrupole couplings lay typically 10% from the measured ones, but small ones can be far off, and in four salts with nearly degenerate d orbitals Fe's Mössbauer splittings were mostly 1.6 to 3 times too large."}, "notes": ["The gradients are for atoms at rest. Vzz is the tensor's principal value of largest size. A coupling is the size of eQVzz/h, for the isotope's tabulated quadrupole moment Q (Stone, IAEA, INDC(NDS)-0833, 2021). A site's number counts its element's sites in the structure's order.", "The gradients are those of the magnetic state, whose order, uneven filling of the orbitals or slight distortion can give a site a gradient or an asymmetry that the structure's symmetry forbids. Where it makes a site's atoms differ, the largest is given. An NQR line leaves out the hyperfine field of that order, which would split it.", "The remaining notes are on the crystal's structure and ground state.", "r²SCAN+U can choose the wrong magnetic order, or give one to a crystal that really has none."], "caution": "The crystal's structure or ground state is in some doubt; see the notes after the results.", "values": {"sites": {"Ba1": {"Vzz_1e21_V_per_m2": 0.81, "asymmetry": 0.0, "isotope": "137Ba", "quadrupole_coupling_size_MHz": 4.61, "highest_NQR_line_MHz": 2.3}, "Ba2": {"Vzz_1e21_V_per_m2": 7.48, "asymmetry": 0.0, "isotope": "137Ba", "quadrupole_coupling_size_MHz": 42.7, "highest_NQR_line_MHz": 21.3}, "Ba3": {"Vzz_1e21_V_per_m2": -0.36, "asymmetry": 0.0, "isotope": "137Ba", "quadrupole_coupling_size_MHz": 2.04, "highest_NQR_line_MHz": 1.02}, "Fe1": {"Vzz_1e21_V_per_m2": 2.26, "asymmetry": 0.0}, "Fe2": {"Vzz_1e21_V_per_m2": 1.99, "asymmetry": 0.0}, "Rh": {"Vzz_1e21_V_per_m2": 0.8, "asymmetry": 0.0}, "O1": {"Vzz_1e21_V_per_m2": 8.52, "asymmetry": 0.25, "Vzz_axis": "along its bonds to Fe and Rh", "isotope": "17O", "quadrupole_coupling_size_MHz": 5.28, "highest_NQR_line_MHz": 1.56}, "O2": {"Vzz_1e21_V_per_m2": 6.24, "asymmetry": 0.05, "Vzz_axis": "towards a neighbouring Fe", "isotope": "17O", "quadrupole_coupling_size_MHz": 3.86, "highest_NQR_line_MHz": 1.16}, "O3": {"Vzz_1e21_V_per_m2": 8.44, "asymmetry": 0.73, "Vzz_axis": "towards a neighbouring Rh", "isotope": "17O", "quadrupole_coupling_size_MHz": 5.23, "highest_NQR_line_MHz": 1.45}}}, "structure": {"cell": {"a": 5.74, "c": 14.092}, "sites": [["Ba", "2a", 0, 0, 0], ["Ba", "2b", "1/3", "2/3", 0.1585], ["Ba", "2b", "1/3", "2/3", 0.8415], ["Fe", "2a", 0, 0, 0.2418], ["Fe", "2b", "1/3", "2/3", 0.6036], ["Rh", "2b", "1/3", "2/3", 0.4082], ["O", "6c", 0.1704, 0.8296, 0.3329], ["O", "6c", 0.166, 0.834, 0.6694], ["O", "6c", 0.4842, 0.5158, 0.4958]], "relaxed_in": "r²SCAN+U (U = 2.5 eV on Fe)", "starting_structure": "a guess, made by putting other elements into another crystal's structure, and relaxing or resizing it with learned potentials"}, "ground_state": {"method": "r²SCAN+U", "program": "dft", "energy_above_hull_meV_per_atom": 0, "magnetic_order": "ferrimagnetic", "kind_of_order_is_decided_in_this_method": false}, "notes_on_the_results": {"notes": ["By Löwdin's projections, O1's p orbital along the axis of Vzz holds 1.53 electrons, and the two across it 1.69 each on average; O2's p orbital along the axis of Vzz holds 1.61 electrons, and the two across it 1.73 each on average; O3's p orbital along the axis of Vzz holds 1.50 electrons, and the two across it 1.71 each on average. These counts move charge from anions to cations, so they compare only between sites with like neighbours, and to about 0.03 electron. In our tests such counts followed large changes of a gradient, but not always those of about 10%.", "The remaining notes are on the crystal's structure and ground state.", "The magnetic order is undecided, since the lowest states are too close to rank with confidence.", "Against the structure on which the magnetic orders were first compared, the lowest one's relaxation shifts atoms by up to 0.10 Å.", "The electrons with a U may settle in several states, and this is the lowest that a search found in this cell.", "The crystal has moments on Rh, which has no U, and in our tests on such compounds the gap in r²SCAN+U was typically a third of HSE06's.", "The ground state leaves out spin–orbit coupling, which is strong on Rh, and can change or remove the moments, and with them the order and any gap."]}, "run_times": {"this_property": ["r²SCAN+U single point with electric field gradients (30 atoms, 147 k-points, spin-polarised): 48 s on 16 vCPUs (AMD EPYC).", "r²SCAN+U single point (30 atoms, 147 k-points, spin-polarised): 58 s on 16 vCPUs (AMD EPYC).", "Together these used 28 vCPU-minutes."]}}